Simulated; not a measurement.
{"formula": "Ba2Sr3", "space_group": "R-3m", "property": "magnetic moments under pressure", "method": {"name": "r²SCAN, from cells of slightly less and more volume with the shape and atoms relaxed, at 0 K", "program": "dft", "known_error": "In our tests of r²SCAN on three strongly magnetic metals, the net moment's fall with pressure was within 12% of the measured one in two of them, but three times too small in YFe₂, and in 29 crystals whose d ln m/d ln V was 1 or more, another meta-GGA found no magnetic order in half, and typically differed by a factor of two in the rest."}, "caution": "Some of these results are doubtful; see the notes after them.", "values": {"hydrostatic_bulk_modulus_GPa": 10.4}, "structure": {"cell": {"a": 4.407, "c": 54.292}, "sites": [["Ba", "6c", 0, 0, 0.4005], ["Sr", "3a", 0, 0, 0], ["Sr", "6c", 0, 0, 0.199]], "relaxed_in": "r²SCAN", "starting_structure": "a calculated one from the Alexandria database"}, "ground_state": {"method": "r²SCAN", "program": "dft", "energy_above_hull_meV_per_atom": 0, "magnetic_order": "ferrimagnetic"}, "notes_on_the_results": {"notes": ["With 2% less and more volume (steps of 0.02 in ln V), and the shape and atoms relaxed, in the same magnetic order, the pressure changes by +0.21 and −0.20 GPa, which is a bulk modulus of 10.4 GPa. Each 1% of volume changes a by 0.35% and c by 0.31%.", "The integral of the spin density's size, which is 0.67 μB per atom, changes by +0.26% when squeezed and by −0.28% when stretched, so d ln m/d ln V is −0.14. The net moment doesn't change.", "Its elastic constants didn't settle whether the structure is mechanically stable, and these results are for it with its symmetry kept.", "The remaining notes are on the crystal's structure and ground state.", "DFT often gives a metal weak moments that the real one lacks, so this one's may not be real."]}, "run_times": {"this_property": ["r²SCAN relaxation in a fixed cell, 5 runs (5 atoms, 361 k-points, spin-polarised): from 23 s (1 step) to 34 s (2 steps) on 16 vCPUs (AMD EPYC), summing to 2.3 min."]}}